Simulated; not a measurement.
{"formula": "Ba2NdMoO6", "space_group": "P-1", "property": "infrared spectrum", "method": {"name": "r²SCAN+U (U = 2.7 eV on Mo), from the harmonic vibrations at Γ and the Born charges, with those charges from Berry phases, and with the electronic permittivity in HSE06", "program": "our DFT code", "known_error": "In our tests of r²SCAN on 200 measured infrared and Raman lines of 41 crystals, half of the frequencies were within 1.6% and nine in ten within 7%, soft ones worst, but no intensity was compared with a measurement; none of those tests used our PAW files with 4f in the core or was on a magnet."}, "notes": ["In our tests HSE06's electronic permittivity was 5% below the measured one in MnO, and 7 to 25% below PBEsol+U's in four oxides.", "By symmetry, the optical modes are 12Ag, seen in Raman spectra alone; and 15Au, seen in infrared spectra alone.", "Only a few kinds of bond are examined in naming a mode's motion, so it may also stretch others.", "The lines are at their harmonic, transverse frequencies. Stability away from Γ wasn't calculated. Intensities are areas, averaged over directions and for a mole of the formula as it's written. A relative one has the largest as 100, and is null where symmetry forbids the line. Only the main shares of the kinetic energy are given.", "The remaining notes are on the crystal's structure and ground state.", "The crystal's structure is within 0.1 Å of space group C2/m.", "Nd is calculated as trivalent, with its 4f electrons held in the core, so their moment and levels are left out. Its PAW file is pslibrary's, regenerated with an added f projector that was set by agreement with VASP.", "The gap in r²SCAN+U may be too narrow, but a U on Mo or W can also open a gap in a crystal that is really a metal.", "r²SCAN+U can choose the wrong magnetic order, or give one to a crystal that really has none.", "A U can give moments to a compound with one d electron that really has none, as it does the metal SrVO₃, and VO₂, whose ions really pair."], "values": {"infrared_active_lines": 15, "strongest_line_cm-1": 516, "its_intensity_km_per_mol": 2401, "total_intensity_km_per_mol": 13356, "highest_polar_longitudinal_frequency_cm-1": 733, "lines": [{"frequency_cm-1": 57, "symmetry": "Ag", "relative_intensity": null, "raman_active": true, "kinetic_energy": "O 96%", "motion": "turns MoO₆ groups"}, {"frequency_cm-1": 82, "symmetry": "Ag", "relative_intensity": null, "raman_active": true, "kinetic_energy": "O 90%", "motion": "turns MoO₆ groups"}, {"frequency_cm-1": 93, "symmetry": "Au", "relative_intensity": 32, "raman_active": false, "kinetic_energy": "O 48%, Ba 42%"}, {"frequency_cm-1": 98, "symmetry": "Ag", "relative_intensity": null, "raman_active": true, "kinetic_energy": "Ba 95%"}, {"frequency_cm-1": 98, "symmetry": "Ag", "relative_intensity": null, "raman_active": true, "kinetic_energy": "Ba 90%"}, {"frequency_cm-1": 101, "symmetry": "Au", "relative_intensity": 22, "raman_active": false, "kinetic_energy": "Ba 52%, O 27%"}, {"frequency_cm-1": 106, "symmetry": "Ag", "relative_intensity": null, "raman_active": true, "kinetic_energy": "Ba 96%"}, {"frequency_cm-1": 124, "symmetry": "Au", "relative_intensity": 7, "raman_active": false, "kinetic_energy": "Ba 54%, Nd 21%"}, {"frequency_cm-1": 144, "symmetry": "Au", "relative_intensity": 20, "raman_active": false, "kinetic_energy": "O 45%, Nd 39%"}, {"frequency_cm-1": 150, "symmetry": "Au", "relative_intensity": 50, "raman_active": false, "kinetic_energy": "Nd 56%, O 38%"}, {"frequency_cm-1": 175, "symmetry": "Ag", "relative_intensity": null, "raman_active": true, "kinetic_energy": "O 97%", "motion": "turns MoO₆ groups"}, {"frequency_cm-1": 181, "symmetry": "Au", "relative_intensity": 54, "raman_active": false, "kinetic_energy": "O 50%, Nd 42%"}, {"frequency_cm-1": 194, "symmetry": "Au", "relative_intensity": 0, "raman_active": false, "kinetic_energy": "O 94%", "motion": "bends MoO₆ groups"}, {"frequency_cm-1": 213, "symmetry": "Au", "relative_intensity": 6, "raman_active": false, "kinetic_energy": "O 56%, Nd 29%, Mo 15%"}, {"frequency_cm-1": 244, "symmetry": "Au", "relative_intensity": 11, "raman_active": false, "kinetic_energy": "O 74%", "motion": "bends MoO₆ groups"}, {"frequency_cm-1": 309, "symmetry": "Au", "relative_intensity": 28, "raman_active": false, "kinetic_energy": "Mo 60%, O 29%", "motion": "bends MoO₆ groups"}, {"frequency_cm-1": 311, "symmetry": "Ag", "relative_intensity": null, "raman_active": true, "kinetic_energy": "O 99%", "motion": "bends MoO₆ groups"}, {"frequency_cm-1": 319, "symmetry": "Au", "relative_intensity": 36, "raman_active": false, "kinetic_energy": "Mo 54%, O 43%", "motion": "bends MoO₆ groups"}, {"frequency_cm-1": 322, "symmetry": "Ag", "relative_intensity": null, "raman_active": true, "kinetic_energy": "O 99%", "motion": "bends MoO₆ groups"}, {"frequency_cm-1": 325, "symmetry": "Au", "relative_intensity": 44, "raman_active": false, "kinetic_energy": "Mo 50%, O 47%", "motion": "bends MoO₆ groups"}, {"frequency_cm-1": 351, "symmetry": "Ag", "relative_intensity": null, "raman_active": true, "kinetic_energy": "O 100%", "motion": "bends MoO₆ groups"}, {"frequency_cm-1": 469, "symmetry": "Au", "relative_intensity": 79, "raman_active": false, "kinetic_energy": "O 97%", "motion": "stretches Mo–O antisymmetrically"}, {"frequency_cm-1": 479, "symmetry": "Au", "relative_intensity": 66, "raman_active": false, "kinetic_energy": "O 98%", "motion": "stretches Mo–O antisymmetrically"}, {"frequency_cm-1": 516, "symmetry": "Au", "relative_intensity": 100, "raman_active": false, "kinetic_energy": "O 93%", "motion": "stretches Mo–O antisymmetrically"}, {"frequency_cm-1": 538, "symmetry": "Ag", "relative_intensity": null, "raman_active": true, "kinetic_energy": "O 100%", "motion": "stretches Mo–O antisymmetrically"}, {"frequency_cm-1": 557, "symmetry": "Ag", "relative_intensity": null, "raman_active": true, "kinetic_energy": "O 100%", "motion": "stretches Mo–O antisymmetrically"}, {"frequency_cm-1": 779, "symmetry": "Ag", "relative_intensity": null, "raman_active": true, "kinetic_energy": "O 100%", "motion": "stretches Mo–O symmetrically"}]}, "structure": {"cell": {"a": 6.042, "b": 6.007, "c": 6.081, "alpha": 59.7, "beta": 59.82, "gamma": 88.65}, "sites": [["Ba", "2i", 0.2591, 0.7552, 0.4929], ["Nd", "1a", 0, 0, 0], ["Mo", "1e", 0.5, 0.5, 0], ["O", "2i", 0.2177, 0.6636, 0.055], ["O", "2i", 0.3013, 0.2394, 0.4643], ["O", "2i", 0.3039, 0.2341, -0.0021]], "relaxed_in": "r²SCAN+U (U = 2.7 eV on Mo)", "starting_structure": "a measured one from the Crystallography Open Database"}, "ground_state": {"method": "r²SCAN+U", "program": "our DFT code", "energy_above_hull_meV_per_atom": 4, "magnetic_order_without_4f_moments": "antiferromagnetic"}, "notes_on_the_results": {"notes": ["The Born charges, as means over directions and each element's atoms, are 2.71 for Ba, 5.06 for Nd, 6.69 for Mo and −2.86 for O. A line's dipole needn't follow from the mean Born charges, since their principal values run from −5.11 to −1.76 for O."]}, "run_times": {"this_property": ["Our DFT code, r²SCAN+U finite-difference Γ-point phonons with their ground state (20 atoms, 75 k-points, spin-polarised): 91 min on 16 vCPUs (Intel Xeon).", "Our DFT code, r²SCAN+U single point with Berry-phase polarisation, 31 runs (20 atoms, 180 k-points, spin-polarised): 37 s to 2.9 min each on 16 vCPUs, summing to 45 min.", "Our DFT code, HSE06 single point (20 atoms, 24 k-points, spin-polarised): 7.2 min on 16 vCPUs (Intel Xeon).", "Our DFT code, HSE06 DFPT permittivity and Born charges with their ground state (20 atoms, 24 k-points, spin-polarised): 22 min on 32 vCPUs (Intel Xeon).", "Together these used 50 vCPU-hours."]}}